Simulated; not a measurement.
{"molecule": "BMe(OMe)2", "what": "The cross section and rate for the ionisation of dimethoxy(methyl)borane by electrons, with its polarisability, in the gas", "formula": "C3H9BO2", "ligands": {"Me": "methyl", "OMe": "methoxo"}, "about": "Each species is calculated as one molecule in vacuum, in its lowest form found. Molecules are chosen to fill series, and some have never been made.", "series": ["The ions of MMe(OMe)2, in the gas", "The ions of B(OMe)2X, in the gas", "The ions of BMeX2, in the gas", "The ions of BMe₃₋ₙ(OMe)ₙ, in the gas", "The ions of BMe(OMe)ₙ, in the gas"], "method": {"structure": "The lowest form found of the neutral, a singlet, from starts that the learned potential OrbMol-v2 proposed. It was relaxed in ωB97X-D3(BJ), in PySCF.", "cross_section": "The binary-encounter-Bethe (BEB) model of Kim and Rudd (Phys. Rev. A 50, 3954), a formula with no fitted constant, on the binding and kinetic energies of Hartree–Fock orbitals from PySCF 2.15.1. Those are in def2-TZVP. The level with the largest share (98%) of the orbital that ωB97X-D3(BJ)'s ion lacks is moved to ωB97M-V's vertical ionisation energy, as is any that lies above that, and the others keep Hartree–Fock's energies, which are often too deep. The rates depend strongly on those levels, so they're rougher than the peak. It's the total over all the ions that a collision gives, but leaves out excitation followed by autoionisation. Orbitals of like energies are listed together.", "on_G₀W₀'s_levels": "The same sum, on ωB97X-D3(BJ)'s orbitals in that basis, with their binding energies from PySCF's G₀W₀ (density-fitted, by analytic continuation), and with no level moved. Each estimates a band of the photoelectron spectrum, without spin–orbit coupling, though beyond about 20 eV a real band often breaks up into satellites. Levels that DFT puts deeper than 40 eV only keep DFT's energies, and are marked so. A level's make-up is Löwdin's, in the free atoms' orbitals.", "dipole_and_polarisability": "ωB97M-V without its VV10 term, in PySCF, with all electrons in x2c-TZVPPall and diffuse functions. The polarisability is the electronic part alone, from the dipole in small static fields."}, "checks_against_measurements": ["On 13 measured peak cross sections of main-group molecules (etchants, CO2 and halides of Si, Ga, Ge and Sn), BEB on Hartree–Fock's levels is off by a mean of 1.54 Å² (20.6%), and it misses the limits that were set beforehand (20% in values, 50% in their differences, and 85% of those with the right sign). Its mean signed error is -9.8%, and its largest is 3.71 Å². Its differences between related molecules are 38% off, and 10 of the 11 that are clearly not zero have the right sign. On those 13, BEB on G₀W₀'s levels is off by 22.7%, and misses the limits too. On 7 more (alcohols, oxides of nitrogen and C2H2), which are too few to judge, the two are off by 12.5% and 20.6%, or 16.1% and 19.5% with a rough value for SiMe4.", "The rates, and the cross sections away from the peak, aren't checked.", "On 240 measured photoelectron bands up to 20 eV, of 50 small closed-shell molecules with no metal (matched in order), G₀W₀ is off by a mean of 0.24 eV (1.6%) and at most 1.0 eV, which passes the limit of 3% that was set beforehand. On 58 measured first bands of closed shells, many with heavy atoms, G₀W₀ is off by a mean of 0.15 eV (1.3%) and at most 0.5 eV, which passes the limit of 3% that was set beforehand. Radicals' aren't checked.", "On 16 measured polarisabilities (of hydrides, halides, three metallocenes and OsO4), ωB97M-V is off by a mean of 0.31 Å³ (3.6%), which passes the limit of 6% that was set beforehand, as do its trends. It had no case like this one, so this counts as unchecked."], "vertical_ionisation_energy_eV": {"ωB97M-V": 10.47, "PBE0-D3(BJ)": 10.15, "r²SCAN-D4": 9.9, "B2GP-PLYP-D3(BJ)": 10.6, "CCSD(T)": 10.68}, "Hartree–Fock_orbitals_[binding_eV,kinetic_eV,electrons]": [[12.1, 54.2, 2, "moved to the ionisation energy"], [12.4, 48.1, 2], [13.0, 44.3, 2], [13.2, 49.2, 2], [14.2, 39.1, 2], [14.6, 26.8, 4], [16.0, 41.5, 2], [16.6, 34.6, 2], [17.3, 42.1, 2], [17.5, 35.8, 2], [18.4, 44.0, 2], [19.5, 48.2, 2], [24.8, 40.3, 2], [25.5, 41.9, 2], [25.9, 36.4, 2], [36.5, 72.0, 2], [37.6, 68.7, 2], [207.5, 296.6, 2], [306.1, 436.0, 6], [559.2, 794.3, 4]], "BEB_cross_section_Å²": {"12 eV": 0.131, "15 eV": 0.845, "20 eV": 3.3, "30 eV": 7.57, "50 eV": 11.5, "70 eV": 12.7, "100 eV": 12.7, "200 eV": 10.4, "500 eV": 6.3, "1000 eV": 3.86}, "its_peak": {"eV": 84, "Å²": 12.8}, "BEB_rate_coefficient_for_Maxwellian_electrons_m³_per_s": {"kT = 2 eV": {"value": 1.3e-16, "with_the_methods'_highest_and_lowest_ionisation_energies": [1.2e-16, 1.6e-16]}, "kT = 3 eV": {"value": 1.4e-15, "with_the_methods'_highest_and_lowest_ionisation_energies": [1.4e-15, 1.6e-15]}, "kT = 5 eV": {"value": 1.2e-14, "with_the_methods'_highest_and_lowest_ionisation_energies": [1.1e-14, 1.2e-14]}, "kT = 10 eV": {"value": 7.3e-14, "with_the_methods'_highest_and_lowest_ionisation_energies": [7.2e-14, 7.5e-14]}}, "on_G₀W₀'s_levels": {"G₀W₀_levels_[binding_eV,kinetic_eV,electrons,make-up]": [[10.8, 58.0, 2, "76% O 2p"], [11.3, 52.6, 2, "48% O 2p, 30% C 2p"], [12.0, 45.9, 2, "48% O 2p, 23% H 1s"], [12.0, 55.2, 2, "60% O 2p"], [13.2, 39.8, 2, "45% C 2p, 21% H 1s"], [13.9, 27.3, 4, "58% C 2p, 36% H 1s"], [15.0, 39.0, 2, "46% C 2p, 26% O 2p"], [15.5, 33.0, 2, "49% C 2p, 25% H 1s"], [16.0, 40.1, 2, "38% C 2p, 35% O 2p"], [16.1, 33.7, 2, "39% C 2p, 32% O 2p"], [16.9, 43.9, 2, "44% O 2p, 32% C 2p"], [17.8, 48.0, 2, "44% O 2p, 27% C 2p"], [22.2, 41.5, 2, "44% C 2s, 34% H 1s"], [22.9, 43.3, 2, "39% C 2s, 30% H 1s"], [23.0, 38.4, 2, "43% C 2s, 28% H 1s"], [31.2, 72.3, 2, "64% O 2s"], [32.1, 68.9, 2, "62% O 2s"], [186.9, 296.1, 2, "99% B 1s", "DFT's"], [280.1, 435.5, 6, "99% C 1s", "DFT's"], [522.9, 793.8, 4, "100% O 1s", "DFT's"]], "BEB_cross_section_Å²": {"12 eV": 0.131, "15 eV": 1.21, "20 eV": 4.2, "30 eV": 8.92, "50 eV": 13.1, "70 eV": 14.2, "100 eV": 14.1, "200 eV": 11.5, "500 eV": 6.89, "1000 eV": 4.21}, "its_peak": {"eV": 80, "Å²": 14.3}, "BEB_rate_coefficient_for_Maxwellian_electrons_m³_per_s": {"kT = 2 eV": 1.8e-16, "kT = 3 eV": 1.8e-15, "kT = 5 eV": 1.5e-14, "kT = 10 eV": 8.7e-14}, "agreement": "Its first level, at 10.84 eV, is 4% above ωB97M-V's vertical ionisation energy. Its peak is 12% above that on Hartree–Fock's levels, and its rate at kT = 3 eV is 30% above theirs."}, "in_ωB97M-V": {"dipole_moment_D": 1.42, "mean_polarisability_Å³": 9.14}, "atoms_in_ωB97X-D3(BJ)_Å": "B 0.000 0.000 0.000; C 1.327 -0.483 -0.704; H 2.100 -0.747 0.032; H 1.736 0.297 -1.368; H 1.144 -1.366 -1.340; C -1.236 0.465 2.024; O -0.053 0.034 1.364; H -1.052 0.411 3.107; H -2.092 -0.180 1.769; H -1.491 1.501 1.750; C -1.152 0.392 -2.103; O -1.122 0.393 -0.686; H -0.981 -0.619 -2.509; H -2.146 0.736 -2.421; H -0.392 1.072 -2.522", "run_times": ["ωB97X-D3(BJ) relaxations of a neutral species, with its vibrations, and its single points in four functionals and with spin–orbit coupling, and its ions at that structure, its Hartree–Fock orbitals and its dipole in small fields, in PySCF (15 atoms): 376 s on 8 vCPUs (AMD EPYC).", "ωB97X-D3(BJ) single points of a neutral and its cation, with the neutral's Hartree–Fock orbitals and G0W0 levels, in PySCF (15 atoms): 60 s on 4 vCPUs (AMD EPYC)."]}